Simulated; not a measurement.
{"material": "amorphous Ge₂₇Si₅Se₄₇Te₂₁", "nominal_atomic_percent": {"Ge": 27.0, "Se": 47.0, "Si": 5.0, "Te": 21.0}, "how_its_cells_were_made": "A learned potential (a NEP) cooled 6 melts of about 100 atoms (starting temperature 1200 K) at 0.7 K/ps, under 0.3 GPa, and another, PET-MAD, annealed them. VASP, in r²SCAN+rVV10 without spin, then relaxed each glass's atoms and volume at 0 K. The melts were cooled under a load, which was chosen to bring six trial glasses near their measured densities. So fast a quench leaves more disorder than a real glass has, and the composition may really crystallise or unmix.", "cell": "Number 4 of 6. One cell's values scatter about the glass's.", "atoms_in_the_cell": {"Ge": 27, "Se": 47, "Si": 5, "Te": 21}, "structure": {"method": "A learned potential's quench, last relaxed in r²SCAN+rVV10 by our DFT code.", "cubic_cell_side_angstrom": 14.652, "positions_angstrom": {"Ge": [[13.76, 8.31, 13.44], [7.75, 10.04, 14.52], [13.59, 12.36, 7.09], [5.16, 8.88, 11.67], [5.75, 4.36, 2.92], [12.34, 14.45, 9.81], [13.72, 4.91, 7.33], [5.64, 3.62, 10.75], [12.91, 11.69, 12.13], [3.92, 3.78, 13.47], [10.86, 13.61, 4.83], [3.61, 1.67, 3.43], [14.13, 8.72, 7.04], [0.93, 10.31, 4.34], [5.34, 0.06, 10.72], [2.47, 1.86, 14.38], [11.72, 4.44, 4.96], [1.02, 7.97, 1.9], [0.98, 5.39, 14.04], [5.61, 7.19, 9.08], [10.95, 2.21, 4.07], [14.54, 0.56, 2.11], [7.26, 8.79, 6.27], [8.98, 4.66, 2.9], [7.9, 11.18, 3.43], [3.31, 2.4, 5.82], [11.35, 7.73, 13.95]], "Se": [[14.27, 14.2, 8.45], [1.56, 0.83, 6.18], [8.21, 11.18, 12.46], [0.61, 3.14, 13.47], [0.73, 13.05, 1.55], [14.57, 5.92, 1.47], [9.39, 0.8, 5.24], [0.01, 12.44, 4.96], [3.3, 12.19, 6.89], [5.05, 0.99, 6.72], [12.12, 11.76, 14.36], [13.31, 9.49, 11.39], [6.8, 11.63, 1.37], [1.59, 2.44, 2.21], [6.28, 4.1, 12.99], [14.35, 6.9, 8.52], [3.06, 0.06, 10.01], [3.72, 13.94, 3.62], [13.13, 1.25, 11.5], [3.25, 6.0, 14.11], [7.33, 8.87, 3.87], [6.39, 4.95, 8.9], [5.99, 12.78, 9.5], [5.47, 2.12, 2.05], [13.91, 9.14, 3.1], [11.27, 12.5, 10.63], [5.09, 7.94, 6.86], [3.33, 3.33, 11.15], [9.64, 2.58, 12.57], [2.76, 10.72, 2.94], [14.1, 4.74, 4.98], [6.97, 8.86, 10.12], [1.58, 8.8, 6.03], [3.8, 7.21, 10.63], [14.02, 10.58, 8.54], [8.62, 6.27, 12.0], [11.36, 4.56, 7.3], [11.28, 5.38, 14.42], [10.72, 6.12, 3.61], [11.23, 12.63, 6.97], [2.57, 10.96, 9.96], [6.78, 1.73, 9.88], [0.22, 13.01, 12.48], [11.7, 4.61, 10.63], [14.49, 6.39, 12.25], [10.57, 1.19, 9.07], [12.98, 0.72, 0.32]], "Si": [[10.28, 4.79, 12.44], [3.45, 14.21, 5.9], [3.74, 12.72, 9.09], [13.84, 13.28, 14.52], [11.23, 2.4, 10.91]], "Te": [[12.07, 8.85, 5.55], [3.4, 8.11, 3.03], [10.48, 8.01, 11.51], [8.25, 13.66, 13.01], [7.42, 4.16, 4.95], [10.47, 11.72, 3.04], [7.27, 5.77, 1.33], [5.72, 8.42, 14.18], [9.77, 8.81, 1.14], [13.02, 0.61, 4.44], [8.23, 11.09, 7.01], [5.67, 14.43, 13.31], [3.77, 10.97, 12.17], [8.88, 7.04, 7.28], [6.79, 12.63, 5.23], [10.03, 2.56, 1.72], [10.7, 8.93, 8.03], [1.16, 9.48, 14.45], [0.75, 3.45, 8.7], [3.37, 5.13, 3.44], [2.6, 4.6, 7.02]]}}, "density": {"method": "The volume that VASP's r²SCAN+rVV10 gave after the learned potential's quench.", "known_error": "It was about 4% under the measured density in 32 chalcogenide glasses and films.", "g_per_cm3": 4.48}, "thermal_conductivity": {"method": "Calculated by the harmonic theory of Allen and Feldman, in r²SCAN+rVV10 without spin, by our plane-wave PAW DFT code. That relaxed the cell's atoms again at its volume, to 0.003 eV/Å, and found its force constants by perturbation theory, at 300 eV and Γ. They were interpolated to 4×4×4 wavevectors, with the long-ranged forces of the Born charges. A mode's diffusivity sums its couplings to the others by the heat flux, and we gave that sum's delta function a Gaussian's standard deviation of 0.39 meV, which is four spacings of the lower half of the modes. The modes have Bose–Einstein statistics, and the structure is frozen at every temperature. Anharmonicity, the long free paths of sound waves, any electrons' heat and a film's interfaces are left out.", "known_error": "It usually reads low, and it failed its check on changes. For about 35 chalcogenide glasses and films at room temperature, it gave a median of about 0.75 of the measured value, and 0.6 to 1.15 for eight in ten. Most bulk selenides read about 0.7, as did Ge₂Sb₂Te₅, the best-measured film, while one laboratory's films and two Te-rich glasses mostly read high. It followed the changes among bulk Ge–Ga–Se glasses, but among like tellurides it did worse than assuming none. Other temperatures are unchecked, and many such glasses soften or crystallise below 600 K.", "cautions": ["Some of these results are doubtful; see the notes after them."], "at_300_k_w_per_m_k": 0.144, "along_x_y_and_z_at_300_k_w_per_m_k": [0.105, 0.175, 0.152], "by_temperature_w_per_m_k": {"100 K": 0.131, "150 K": 0.138, "200 K": 0.141, "250 K": 0.143, "300 K": 0.144, "400 K": 0.145, "500 K": 0.145, "600 K": 0.146}, "notes_on_the_results": {"cautions": ["In this cell, some interpolated modes away from Γ are imaginary, and are left out."]}}, "dielectric_response": {"method": "Perturbation theory in r²SCAN+rVV10 by our DFT code, on one shifted k-point, with the ions' part from the harmonic modes at Γ. One soft mode can dominate that part in a cell.", "known_error": "These weren't checked against measurements, and defect levels in a quenched cell's gap can inflate them. In 99 chalcogenide cells the electronic constant was a median 6% above that of a method in VASP, and the static one 9%. In this cell, the program warned that the k-points may be too few for this response.", "electronic_dielectric_constant": 8.26, "static_dielectric_constant": 16.8, "mean_born_charges_e": {"Ge": 2.17, "Se": -1.29, "Si": 2.34, "Te": -0.46}}, "run_times": ["r²SCAN+rVV10 relaxation, perturbation theory with a field and Allen–Feldman sums in our DFT code (100 atoms): 1,210 s on 16 vCPUs (AMD EPYC)."]}